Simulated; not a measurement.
{"formula": "YAsO4", "space_group": "I4_1/amd", "property": "point defect", "of": {"defect": "N on O's site"}, "method": {"name": "r²SCAN supercell at one k-point, searched from several starting structures in PBEsol, corrected for its size, and set against HSE06's band edges", "program": "VASP 6.6.1, with our DFT code for the band edges and the permittivity, and pydefect 0.10.1 for the correction", "known_error": "Twenty-four acceptors' levels were 0.26 eV from measured ones on average, and mostly too deep; formation energies were 0.5 eV off for Schottky and Frenkel pairs, nearly all in halides, and a like calculation of neutral oxygen vacancies was 0.8 eV off."}, "notes": ["Charges from +1 to −1 were calculated, in a supercell of 48 atoms whose images lie 9.5 Å apart. There, at one mean-value k-point, away from Γ, VASP relaxed ten defect structures with PBEsol, and then, with r²SCAN, the best at each charge that the defect held. A relaxation stops, often at its first step in the second functional, once it is predicted to gain under 4 meV more in the first or 8 meV in the second, and that gain is counted. One that runs out of steps may have up to 50 meV left. The size correction (after Kumagai and Oba) uses a static permittivity of 8.9 to 10.2 by axis.", "N₂ and O₂ are taken as no richer than at 1000 K and 1 bar, and all else is at 0 K.", "Each charge's spin was chosen at a k-point that splits degenerate levels, and in PBEsol unless another came close there, so a higher one may be the true one. Only the nearest neighbours are listed, so longer bonds may be left out. HSE06 often makes so wide a gap too narrow, by a few tenths of an eV or, in the widest, by over 2 eV, so levels may lie further from one edge or both than is given, and one just inside the true gap may be missed. The edges' error also passes into the formation energies of charged states, and of those with a shallow or localised carrier.", "The remaining notes are on the crystal's structure and ground state.", "The gap in r²SCAN is typically 20 to 30% too narrow, by our tests."], "caution": "Some of these results are doubtful; see the notes after them.", "structure": {"origin_choice": 2, "cell": {"a": 7.067, "c": 6.297}, "sites": [["Y", "4a", 0, 0.75, 0.125], ["As", "4b", 0, 0.25, 0.375], ["O", "16h", 0, 0.0686, 0.2008]], "relaxed_in": "r²SCAN", "starting_structure": "a calculated one from the Materials Project"}, "values": {"host_band_gap_eV": 6.11, "stable_charges": [1, 0, -1], "transition_levels": [{"charges": "+1/0", "above_valence_band_eV": 1.44, "below_conduction_band_eV": 4.67}, {"charges": "0/-1", "above_valence_band_eV": 2.97, "below_conduction_band_eV": 3.14}], "formation_energy_with_fermi_level_at_valence_band_top_eV": {"+1": 2.03, "0": 3.47, "-1": 6.44}, "formation_energy_with_fermi_level_in_mid_gap_eV": 3.38, "growth_for_these_energies": {"favours_the_defect": "most", "chemical_potentials_from_elements_at_0_K_eV": {"N": -1.03, "O": -2.42}, "in_equilibrium_with": ["elemental As", "N₂ gas at 1000 K and 1 bar", "solid Y₂O₃ from the Materials Project"]}, "unpaired_electrons": {"+1": 2, "0": 1, "-1": 0}, "capture_of_a_carrier": {"charge_before": 0, "captures": "electron", "zero_phonon_line_eV": 3.14, "relaxation_energy_eV": 1.06, "mean_phonon_energy_meV": 62, "huang_rhys_factor": 17.0, "classical_barrier_to_nonradiative_capture_eV": 1.02, "emission_peak_if_radiative_eV": 2.08, "emission_width_at_300_K_eV": 0.66}}, "ground_state": {"method": "r²SCAN", "program": "our DFT code", "energy_above_hull_meV_per_atom": 0, "magnetic_order": "none"}, "notes_on_the_results": {"notes": ["Aligned by the mean electrostatic potential, HSE06's valence-band top lies 0.83 eV below r²SCAN's, and its conduction-band bottom 0.43 eV above r²SCAN's, whose gap is 4.85 eV with the supercell's settings. Unless it is said below, a deep level stays put while those edges move, so its depth changes by that edge's shift.", "At a charge of −1, it has 1 As at 1.69 Å and 2 Y at 2.21 to 2.33 Å, where O had 1 As at 1.69 Å and 2 Y at 2.30 to 2.42 Å. At a charge of 0, with one unpaired electron and 80% of the atoms' spin on one N, it has 1 As at 1.76 Å and 2 Y at 2.34 to 2.45 Å, where O had 1 As at 1.69 Å and 2 Y at 2.30 to 2.42 Å. At a charge of +1, with two unpaired electrons and 76% of the atoms' spin on one N, it has 1 As at 1.84 Å and 1 Y at 2.43 Å, where O had 1 As at 1.69 Å and 2 Y at 2.30 to 2.42 Å (of which 1 Y is now 2.78 Å away).", "At a charge of 0 the defect can capture an electron from the conduction-band bottom, which frees 3.14 eV. The atoms then move, by 1.9 amu^½ Å in mass-weighted distance, and give 1.06 eV to phonons, so the emission peaks at 2.08 eV. Of that relaxation, 0.42 eV is the correction for the cell's size, mostly for the ions' polarisation beyond it. The motion and its forces are only those within the cell. By the forces that set off that motion, the phonons' mean energy is 62 meV, and so the Huang–Rhys factor is 17. That makes the band 0.60 eV wide at half its height in the cold, and 0.66 eV at 300 K. The two states' parabolas cross 1.0 eV up, which is the classical barrier to capture without light. Any error in HSE06's gap passes into these energies. Stiff modes rule the phonons' mean energy, so the Huang–Rhys factor is a lower bound. The electron is taken from its band's edge, though by this method it first traps itself in this crystal, by 0.84 eV, which would lower the zero-phonon line by as much. In our tests in GaN, this method's emission peaks were 0.15 to 0.9 eV too low."]}, "run_times": {"this_property": ["Our DFT code, r²SCAN single point (12 atoms, 4×4×4 k-mesh): 3 s on 4 vCPUs (Intel Xeon 6975P-C).", "Our DFT code, HSE06 single point with band energies (12 atoms, 32 k-points, bands at 2 k-points): 23 s on 16 vCPUs (AMD EPYC).", "Our DFT code, r²SCAN single point with band energies (12 atoms, 5×5×5 k-mesh, bands at 4 k-points): 7 s on 4 vCPUs (AMD EPYC).", "Our DFT code, r²SCAN DFPT Γ-point phonons, permittivity and Born charges with their ground state (12 atoms, 4×4×4 k-mesh, further k-points of its own for the field's response): 17 s on 16 vCPUs (AMD EPYC).", "pydefect, finite-size charge corrections, 11 runs: 2 to 3 s each on 4 vCPUs (AMD EPYC), summing to 25 s.", "Its runs, timed or not, include those on the perfect crystal, and any on an element, but not those behind its hull of competing phases."]}}